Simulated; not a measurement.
{"formula": "TlTbSe2", "space_group": "R-3m", "property": "lattice thermal conductivity", "of": {"temperature_K": 600}, "method": {"name": "the phonons' Boltzmann equation with three-phonon, four-phonon and isotope scattering, and wave-like tunnelling between branches, on forces from r²SCAN+rVV10", "program": "Our DFT code, phono3py 4.13 and FourPhonon 1.3, with our own scripts for the force constants", "known_error": "In our test of r²SCAN near 300 K on 7 crystals with such strongly damped phonons, it was typically a factor of 1.4 from the measured value, and mostly too low."}, "notes": ["The crystal is taken as perfectly ordered, and any mixing of its elements on one kind of site, as in a solid solution, would usually lower the conductivity, and greatly if their masses differ widely.", "The conductivity is a mean over directions, for the perfect lattice as it is at 0 K, whether or not that survives to this temperature.", "The force constants were fitted to the forces in 108 randomly displaced supercells, with Born charges found by perturbation theory in our DFT code with r²SCAN.", "The strongest bonds set the cubic forces' share, which says little of a loosely held atom.", "The carriers' medians are weighted by the heat that each mode carries, and that of the free path needn't be the product of the other two. These medians follow whichever modes still carry the heat, so more scattering can raise them.", "Branches are counted from the lowest at each wavevector.", "The phonons' mesh has 3,969 wavevectors, and a listed mode's share of the heat is that of all its equivalent wavevectors together. The modes nearest Γ also stand for the longer waves that the mesh misses, so their shares, and those of the lowest frequencies, depend on the mesh. The four-phonon rates are sampled at random, so the lifetime and share of a mode that is scattered mostly that way can be far off.", "Tunnelling between branches is in the conductivity, and is left out of the shares of the heat and of the medians.", "The 4f levels of Tb, which scatter phonons and hold heat in a real crystal, are left out.", "Wavevectors q are in the reciprocal axes of the conventional cell.", "The vibrations are calculated without spin–orbit coupling, which can shift them with such heavy atoms.", "Our tests of these vibrations against measurement had no crystal with a partly filled 4f shell in the core.", "The remaining notes are on the crystal's structure and ground state.", "Tb is calculated as trivalent, with its 4f electrons held in the core, so their moment and levels are left out. Its PAW file is pslibrary's, regenerated with an added f projector that was set by agreement with VASP.", "The gap in r²SCAN+rVV10 is typically 20 to 30% too narrow, by our tests.", "The ground state's values with spin–orbit coupling are our DFT code's without it, plus the changes that VASP finds in r²SCAN, since our DFT code can't add it with our PAW files that hold 4f electrons in the core."], "caution": "Some of these results are doubtful; see the notes after them.", "values": {"conductivity_W_per_m_K": 0.75, "conductivity_by_axis_W_per_m_K": {"a": 0.81, "b": 0.81, "c": 0.62}, "isotopically_pure_conductivity_W_per_m_K": 0.75, "conductivity_in_100_nm_grains_W_per_m_K": 0.63, "conductivity_by_axis_within_one_100_nm_grain_W_per_m_K": {"a": 0.72, "b": 0.72, "c": 0.47}, "frequency_below_which_heat_is_carried_in_100_nm_grains_cm-1": {"50%": 52, "90%": 146}, "percent_of_heat_by_the_lowest_three_branches_in_100_nm_grains": 47, "lattice_thermal_diffusivity_mm2_per_s": 0.52, "isochoric_heat_capacity_MJ_per_m3_K": 1.44, "heat_carriers": {"median_free_path_nm": 3.7, "median_speed_km_per_s": 1.6, "median_lifetime_ps": 2.8, "percent_of_heat_capacity_that_carries_half_the_heat": 2.1}, "frequency_below_which_heat_is_carried_cm-1": {"50%": 34, "90%": 143}, "percent_of_heat_by_frequency_cm-1": {"0 to 20": 33, "20 to 40": 20, "40 to 60": 10, "60 to 80": 11, "80 to 100": 10, "100 to 120": 1, "120 to 140": 4, "140 to 160": 7, "over 160": 3}, "percent_of_heat_by_branch": {"1": 21, "2": 17, "3": 18, "4": 7, "5": 12, "6": 10, "7 to 12": 15}, "modes_that_carry_the_most_heat": [{"branch": 3, "at": "q = (1/21, 0, 0)", "equivalent_wavevectors": 6, "frequency_cm-1": 15, "speed_km_per_s": 3.3, "lifetime_ps": 27, "percent_of_heat": 4.4}, {"branch": 3, "at": "q = (0, 0, 1/3)", "equivalent_wavevectors": 2, "frequency_cm-1": 15, "speed_km_per_s": 3.2, "lifetime_ps": 56, "percent_of_heat": 3.4}, {"branch": 1, "at": "q = (0, 1/21, 1/3)", "equivalent_wavevectors": 6, "frequency_cm-1": 11, "speed_km_per_s": 1.8, "lifetime_ps": 76, "percent_of_heat": 3.4}, {"branch": 2, "at": "q = (1/21, 0, 1/3)", "equivalent_wavevectors": 6, "frequency_cm-1": 12, "speed_km_per_s": 1.9, "lifetime_ps": 62, "percent_of_heat": 3.1}, {"branch": 2, "at": "q = (1/21, 1/21, 1/3)", "equivalent_wavevectors": 12, "frequency_cm-1": 17, "speed_km_per_s": 2.1, "lifetime_ps": 21, "percent_of_heat": 2.0}, {"branch": 3, "at": "q = (0, 1/21, 1/3)", "equivalent_wavevectors": 6, "frequency_cm-1": 20, "speed_km_per_s": 3.0, "lifetime_ps": 15, "percent_of_heat": 1.8}, {"branch": 2, "at": "q = (1/21, 0, 0)", "equivalent_wavevectors": 6, "frequency_cm-1": 9, "speed_km_per_s": 2.1, "lifetime_ps": 28, "percent_of_heat": 1.8}, {"branch": 1, "at": "q = (1/21, 1/21, 1/3)", "equivalent_wavevectors": 12, "frequency_cm-1": 16, "speed_km_per_s": 1.8, "lifetime_ps": 22, "percent_of_heat": 1.6}], "heat_capacity_weighted_anharmonic_linewidth_percent_of_frequency": 6.7, "that_linewidth_without_four_phonon_scattering_percent": 3.3, "cubic_forces_at_classical_thermal_displacements_percent_of_harmonic": 30, "four_phonon_percent_of_heat_carrying_phonons_scattering": 29, "tunnelling_percent_of_conductivity": 14}, "structure": {"cell": {"a": 4.147, "c": 23.076}, "sites": [["Tl", "3a", 0, 0, 0], ["Tb", "3b", 0, 0, 0.5], ["Se", "6c", 0, 0, 0.2356]], "relaxed_in": "r²SCAN+rVV10", "starting_structure": "a calculated one from the Materials Project"}, "ground_state": {"method": "r²SCAN+rVV10", "program": "our DFT code", "energy_above_hull_meV_per_atom": 0, "magnetic_order_without_4f_moments": "none"}, "notes_on_the_results": {"notes": ["The conductivity would be 51% higher without four-phonon scattering, and unchanged in the relaxation-time approximation.", "Our own correction for the longest sound waves, which phono3py's mesh samples poorly, gives 8% of the conductivity.", "The grains' walls are taken to scatter every phonon. The conductivity in grains includes 0.10 W/(m K) of tunnelling, which was calculated again with the walls' scattering added to the modes' widths. The values by axis within one grain include tunnelling.", "Tunnelling isn't calculated again for the mean values without four-phonon scattering and with one isotope of each element, but is held at 0.10 W/(m K).", "By the fitted force constants, the lowest optical mode at Γ is 44 cm⁻¹, moving the atoms mostly perpendicular to c, with 60% of its kinetic energy on Tl, 25% on Tb and 15% on Se; and the lowest mode of the waves that double the cell, at q = (0, 0, 3/2), is 34 cm⁻¹, moving the atoms mostly perpendicular to c, with 99% of its kinetic energy on Tl. Under 40 cm⁻¹ the fit can be off by tens of cm⁻¹, and can hide a weak instability. A mode can be low because its atoms are heavy, so these shares needn't show which atom is held most loosely.", "At 600 K its phonons are strongly damped. Heat then also shifts their frequencies, which is left out, and can change the value by a third or more.", "A separate calculation of its harmonic spectrum, by frozen waves, found no imaginary mode at its own wavevectors."]}, "run_times": {"this_property": ["Drawing of randomly displaced supercells: 1 s on 4 vCPUs (Intel Xeon).", "Our DFT code, r²SCAN+rVV10 single point, 46 runs: from 8 s (24 atoms, 12 k-points) to 31 s (32 atoms, 24 k-points) on 16 vCPUs (AMD EPYC), summing to 11 min.", "Our DFT code, r²SCAN+rVV10 single point, 66 runs: from 7 s (16 atoms, 2×2×2 k-mesh) to 44 s (28 atoms, 8 k-points) on 4 vCPUs (AMD EPYC), summing to 23 min.", "Our DFT code, r²SCAN DFPT permittivity and Born charges with their ground state (4 atoms, 196 k-points, 256-point k-mesh for the field's response in a reduced basis, 2,376-point k-mesh for the sum of the electric susceptibility): 4.0 min on 4 vCPUs (AMD EPYC).", "phono3py and FourPhonon, phonon Boltzmann transport with three-phonon scattering and randomly sampled four-phonon processes, after a fit of force constants to given forces (4 atoms, 3,969 three-phonon q-points): 3.2 min on 16 vCPUs (Intel Xeon).", "Together these used 5.6 vCPU-hours."]}}